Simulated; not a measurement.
{"property": "hyperfine couplings of a paramagnetic defect, as ESR and ENDOR would see them", "host": "silicon", "formula": "Si", "defect": "C on a site of Si next to an interstitial Co", "symbol": "C_Si–Co_i", "charge": 0, "spin_S": "1/2", "method": "Every coupling is calculated by DFT, and not measured, in the plane-wave PAW program VASP 6.6.1 (a patched build), with the tensors as in Szász, Hornos, Marsman and Gali (Phys. Rev. B 88, 075202). Each is under its method's name: the screened hybrid HSE06; DD-PBE0, an unscreened hybrid with a share of 1/ε∞ = 0.089 of exact exchange (with ε∞ from HSE06 in our DFT code); the meta-GGA r²SCAN; or the GGA PBEsol. With less exact exchange a trapped carrier tends to spread further. The cell has 216 sites, on r²SCAN's lattice from our DFT code, with the Γ point alone, a cutoff of 400 eV and the PAW files C, Co_pv and Si_GW. The starting structure and the spin came from an earlier search over sites, shapes and spins, in r²SCAN and HSE06 in our DFT code. HSE06 relaxed it at that spin, aiming at forces under 0.05 eV/Å. Each method was then made self-consistent at that one structure and spin, from HSE06's orbitals. To show the one k-point's error, which is probably smaller in the hybrids, PBEsol was also run on a 2×2×2 Monkhorst–Pack mesh. The contact term includes VASP's perturbative term for the core's polarisation at C and Co, which VASP finds with a GGA's potential in every method. It leaves out the frozen core's polarisation at Si. The calculation is scalar-relativistic, with no spin–orbit coupling, and so has no g shift and no orbital term. It has no vibrations either. Nuclear spins, moments and abundances are from EasySpin's table, after Stone (IAEA INDC(NDS)-0658 and 0650).", "lab_check": "For transition-metal guests' own nuclei, the method missed its check against 28 measured couplings: HSE06's median error in a coupling's size was 39%, with 8 within 30%. DD-PBE0's was 39%, r²SCAN's 51% and PBEsol's 48%. Even the 16 d³ and d⁵ ions of V to Fe, which have little orbital moment, were all too small in size in HSE06, by 30 to 57%. The 5 d⁷ and d⁸ ions of Co, Ni and Cu, whose orbital term is left out, were all too large, by 15 to 216%. For nuclei other than transition-metal guests' own, the method passed its check against 73 measured couplings of 45 centres: HSE06's median error in a coupling's size was 7%, with 65 within 30%. DD-PBE0's was 7%, r²SCAN's 10% and PBEsol's 19%. HSE06's median error in 16 measured quadrupole couplings' sizes was 8%, and 58 of 71 centres had the point group of their source's model. Signs weren't checked, and many of the measured values were read from abstracts or from others' tables. Another 8 measured centres have no finished calculation.", "known_error": "In tests in HSE06 on a few centres, the largest coupling of the atom with the most spin changed by up to 7% in a cell twice as large (5 centres, in SiC, AlN, Si₃N₄ and HfO₂), by up to 3% with a higher cutoff and finer grids (9 centres), and by under 1% when relaxed further (10). In the first two of those tests, weaker couplings changed by up to 11% and 6%. All of those were at the Γ point. For five more centres in smaller cells of InGaZnO₄, In₂O₃ and ZnO, three of them at a mean-value point, the higher cutoff and finer grids changed none by over 4%. In narrower gaps the spin reaches further, and the errors are larger: for Se⁺ in Si, in PBEsol, 512 sites on a mesh changed the nearest Si's coupling by about 20%, and a weaker one by over a factor of two. Each PAW file was tested on a few small radicals or free ions, against all-electron X2C in PySCF in the same functional, with the coupling's operator by our own code. Each isotope below has VASP's error in a for the worst test with s-like spin, and for the worst with pure p or d spin, whose a comes from polarisation alone, where there was such a test. Those errors are percentages of the all-electron HSE06 value, and a positive one lies on the side away from zero. With p or d spin, much of r²SCAN's and PBEsol's difference from HSE06 in a is this error in the core's treatment, so b and the atoms' spins compare the functionals more fairly. The field gradients weren't tested in that way. Quadrupole couplings of B, Zn, Ga, Ge and In may be somewhat off. Searching 61 defects again, with three times the random moves, found a lower state at 7 of their 183 stable charges (4%).", "definitions": "Couplings are for H = S·A·I, with the state's whole spin S, and include the sign of the isotope's magnetic moment. The isotropic part a is the contact term. The axial part b is half of the dipolar principal value of largest size, so an axial tensor has a + 2b along its axis and a − b across it. At g = 2, 28.0 MHz splits a line by 1 mT. Vzz is the electric field gradient's principal value of largest size, and η is |Vxx − Vyy|/|Vzz|. In the methods other than HSE06, b and Vzz are from the principal values whose axes lie nearest to HSE06's. An atom's spin is the net spin, in electrons, of all the space that is nearer to it than to any other atom, so a vacancy's is shared among its neighbours. The parts by angular momentum are those within its PAW sphere, which misses much of a diffuse orbital and can take in some of a neighbour's. Places are in Å from the defect's middle. They and the axes are in the Cartesian frame of the primitive cell below. A small v is a vacancy.", "notes": ["Spin lies in the d shell of Co. Except in high-spin d⁵ and octahedral d³, the missing orbital term can change its couplings by up to a factor of three, or even their sign."], "structure_in_HSE06": {"in_words": "One Co lies between the sites, with 9 Si at 2.34 to 2.66 Å. One C lies on a 4-fold site of Si, with 4 Si at 1.97 to 1.99 Å. Those two atoms are 3.12 Å apart.", "atoms_as_element_x_y_z_spin": ["Co 0.00 0.00 -1.56 1.14", "C 0.00 0.00 1.56 -0.03", "Si 1.17 1.17 2.64 -0.01", "Si -1.17 -1.17 2.64 -0.01", "Si -1.07 1.07 0.27 0.00", "Si 1.07 -1.07 0.26 0.00", "Si 1.42 1.42 -2.76 0.02", "Si -1.42 -1.43 -2.76 0.02", "Si 0.00 0.00 -4.06 -0.03", "Si 0.03 2.63 -1.28 -0.02", "Si -2.63 -0.04 -1.28 -0.02", "Si 2.64 0.03 -1.28 -0.02", "Si -0.03 -2.64 -1.28 -0.02"]}, "spin_on_all_atoms_by_element": {"HSE06": {"C": -0.03, "Co": 1.14, "Si": -0.11}, "DD-PBE0": {"C": -0.02, "Co": 0.93, "Si": 0.09}, "r²SCAN": {"C": -0.03, "Co": 1.0, "Si": 0.03}, "PBEsol": {"C": -0.01, "Co": 0.7, "Si": 0.3}, "PBEsol on the mesh": {"C": -0.01, "Co": 0.72, "Si": 0.29}}, "isotopes": {"⁵⁹Co": {"I": "7/2", "γ/2π_MHz/T": 10.077, "Q_barn": 0.42, "natural_abundance_percent": 100.0, "tests_on_radicals": {"with pure d spin": {"all_electron_a_in_HSE06_MHz": -307, "VASP's_error_percent": {"HSE06": 6, "r²SCAN": 34, "PBEsol": 7}}}}, "¹³C": {"I": "1/2", "γ/2π_MHz/T": 10.708, "natural_abundance_percent": 1.07, "tests_on_radicals": {"with s-like spin": {"all_electron_a_in_HSE06_MHz": 288, "VASP's_error_percent": {"HSE06": 1, "r²SCAN": 9, "PBEsol": 5}}, "with pure p spin": {"all_electron_a_in_HSE06_MHz": 83.2, "VASP's_error_percent": {"HSE06": 5, "r²SCAN": 40, "PBEsol": 19}}, "VASP's_error_in_b_in_HSE06_percent": 3}}, "²⁹Si": {"I": "1/2", "γ/2π_MHz/T": -8.465, "natural_abundance_percent": 4.6832, "tests_on_radicals": {"with s-like spin": {"all_electron_a_in_HSE06_MHz": -416, "VASP's_error_percent": {"HSE06": 1, "r²SCAN": -5, "PBEsol": 2}}, "with pure p spin": {"all_electron_a_in_HSE06_MHz": -145, "VASP's_error_percent": {"HSE06": 3, "r²SCAN": -15, "PBEsol": 8}}, "VASP's_error_in_b_in_HSE06_percent": -1}}}, "about_the_shells": "No symmetry was imposed on the runs. The approximate point group has those of the crystal's operations that keep the nearby atoms within 0.07 Å (0.2 Å in a flexible network, if its bonds match), and the main spins and their couplings within 15%, in HSE06 or on a mesh if one was run. Spins and tensors are averaged over it, since the supercell and its k-point often have less symmetry than the defect. Where they split like nuclei by more than that, the group found is too low. A shell is the nuclei of one element that lie about as far from the defect's middle and whose principal values match within about 5% of the largest, by symmetry or by chance. Its values are their mean, and its place, neighbours and axis are those of one of them. Only the defect's own atoms, those with the most spin and the most strongly coupled are given, and none that lies nearly as close to the defect's image in the next cell. The values are for one frozen structure, whose spin can be gathered on fewer atoms than ESR finds. A real centre that hops or tunnels between like distortions shows their average, and one on another of the host's sites may differ.", "approximate_point_group": "C2v", "shells": [{"nucleus": "⁵⁹Co", "count": 1, "role": "the defect's own and the one with the most spin in HSE06", "place_Å": "0.00 0.00 -1.56", "neighbours": "9 Si at 2.34 to 2.66 Å", "spin_on_each_atom": {"HSE06": 1.136, "DD-PBE0": 0.927, "r²SCAN": 0.996, "PBEsol": 0.705, "PBEsol on the mesh": 0.723}, "spin_in_its_sphere_in_HSE06": {"s": 0.001, "p": -0.004, "d": 1.156}, "isotropic_a_MHz": {"HSE06": -226, "DD-PBE0": -158, "r²SCAN": -175, "PBEsol": -113, "PBEsol on the mesh": -112}, "core's_part_of_a_in_HSE06_MHz": -292, "axial_b_MHz": {"HSE06": -133, "DD-PBE0": -128, "r²SCAN": -114, "PBEsol": -102, "PBEsol on the mesh": -109}, "principal_values_in_HSE06_MHz": [-492, -99.7, -85.8], "axis_of_b_in_HSE06": "0.00 0.00 1.00", "quadrupole_coupling_eQVzz/h_MHz": {"HSE06": -114, "DD-PBE0": -104, "r²SCAN": -96.7, "PBEsol": -79.5, "PBEsol on the mesh": -83.3}, "η_in_HSE06": 0.22}, {"nucleus": "¹³C", "count": 1, "role": "the defect's own", "place_Å": "0.00 0.00 1.56", "from_the_nearest_atom_with_the_most_spin_Å": 3.12, "neighbours": "4 Si at 1.97 to 1.99 Å", "spin_on_each_atom": {"HSE06": -0.028, "DD-PBE0": -0.016, "r²SCAN": -0.025, "PBEsol": -0.009, "PBEsol on the mesh": -0.01}, "spin_in_its_sphere_in_HSE06": {"s": -0.007, "p": -0.011}, "isotropic_a_MHz": {"HSE06": -49.1, "DD-PBE0": -30.3, "r²SCAN": -48.3, "PBEsol": -19.8, "PBEsol on the mesh": -18.6}, "core's_part_of_a_in_HSE06_MHz": 1.11, "axial_b_MHz": {"HSE06": 0.6, "DD-PBE0": 0.25, "r²SCAN": 0.46, "PBEsol": 0.07, "PBEsol on the mesh": 0.11}, "principal_values_in_HSE06_MHz": [-49.8, -49.6, -47.9], "axis_of_b_in_HSE06": "0.71 0.71 0.00"}, {"nucleus": "²⁹Si", "count": 4, "place_Å": "-4.05 -1.37 0.03", "from_the_nearest_atom_with_the_most_spin_Å": 4.56, "neighbours": "4 Si at 2.35 to 2.36 Å", "spin_on_each_atom": {"HSE06": 0.007, "DD-PBE0": 0.011, "r²SCAN": 0.012, "PBEsol": 0.013, "PBEsol on the mesh": 0.013}, "spin_in_its_sphere_in_HSE06": {"s": 0.001, "p": 0.004}, "isotropic_a_MHz": {"HSE06": -11.2, "DD-PBE0": -11.8, "r²SCAN": -13.8, "PBEsol": -11.5, "PBEsol on the mesh": -12.9}, "axial_b_MHz": {"HSE06": -1.24, "DD-PBE0": -1.56, "r²SCAN": -1.74, "PBEsol": -1.92, "PBEsol on the mesh": -1.74}, "principal_values_in_HSE06_MHz": [-13.7, -10.1, -9.87], "axis_of_b_in_HSE06": "-0.57 -0.53 0.63"}, {"nucleus": "²⁹Si", "count": 2, "place_Å": "1.42 1.42 -2.76", "from_the_nearest_atom_with_the_most_spin_Å": 2.34, "neighbours": "4 Si at 2.33 to 2.40 Å and 1 Co at 2.34 Å", "spin_on_each_atom": {"HSE06": 0.016, "DD-PBE0": 0.026, "r²SCAN": 0.03, "PBEsol": 0.032, "PBEsol on the mesh": 0.029}, "spin_in_its_sphere_in_HSE06": {"s": 0.001, "p": 0.013, "d": -0.003}, "isotropic_a_MHz": {"HSE06": -5.85, "DD-PBE0": -2.84, "r²SCAN": -11.7, "PBEsol": -2.32, "PBEsol on the mesh": -2.78}, "axial_b_MHz": {"HSE06": -3.57, "DD-PBE0": -4.74, "r²SCAN": -5.0, "PBEsol": -5.43, "PBEsol on the mesh": -5.05}, "principal_values_in_HSE06_MHz": [-13.0, -2.91, -1.65], "axis_of_b_in_HSE06": "0.71 -0.71 0.00"}, {"nucleus": "²⁹Si", "count": 2, "place_Å": "1.07 -1.07 0.26", "from_the_nearest_atom_with_the_most_spin_Å": 2.37, "neighbours": "1 C at 1.99 Å, 1 Co at 2.37 Å and 3 Si at 2.44 to 2.46 Å", "spin_on_each_atom": {"HSE06": 0.001, "DD-PBE0": 0.017, "r²SCAN": 0.015, "PBEsol": 0.027, "PBEsol on the mesh": 0.024}, "spin_in_its_sphere_in_HSE06": {"p": 0.009, "d": -0.006}, "isotropic_a_MHz": {"HSE06": 3.31, "DD-PBE0": 3.57, "r²SCAN": -4.28, "PBEsol": 1.61, "PBEsol on the mesh": 1.78}, "axial_b_MHz": {"HSE06": -4.73, "DD-PBE0": -5.31, "r²SCAN": -6.07, "PBEsol": -5.81, "PBEsol on the mesh": -5.32}, "principal_values_in_HSE06_MHz": [10.8, -6.14, 5.31], "axis_of_b_in_HSE06": "0.71 0.71 0.00"}, {"nucleus": "²⁹Si", "count": 4, "caution": "Some of these results are doubtful; see the notes after them.", "place_Å": "-0.03 -2.64 -1.28", "from_the_nearest_atom_with_the_most_spin_Å": 2.66, "neighbours": "4 Si at 2.35 to 2.46 Å and 1 Co at 2.66 Å", "spin_on_each_atom": {"HSE06": -0.023, "DD-PBE0": -0.008, "r²SCAN": -0.015, "PBEsol": 0.006, "PBEsol on the mesh": 0.006}, "spin_in_its_sphere_in_HSE06": {"p": -0.01, "d": 0.001}, "isotropic_a_MHz": {"HSE06": -7.08, "DD-PBE0": -10.7, "r²SCAN": -5.21, "PBEsol": -9.58, "PBEsol on the mesh": -13.8}, "axial_b_MHz": {"HSE06": 1.91, "DD-PBE0": 1.6, "r²SCAN": 2.22, "PBEsol": 1.67, "PBEsol on the mesh": 1.46}, "principal_values_in_HSE06_MHz": [-9.68, -8.29, -3.26], "axis_of_b_in_HSE06": "0.74 0.44 0.51", "notes_on_the_results": {"caution": ["Between the one k-point and the mesh, PBEsol differs by over a third in this shell's largest hyperfine coupling, so every method is rough there."]}}, {"nucleus": "²⁹Si", "count": 2, "place_Å": "-2.61 2.61 1.35", "from_the_nearest_atom_with_the_most_spin_Å": 4.7, "neighbours": "4 Si at 2.36 to 2.44 Å", "spin_on_each_atom": {"HSE06": -0.002, "DD-PBE0": -0.001, "r²SCAN": -0.002, "PBEsol": 0.0, "PBEsol on the mesh": 0.0}, "spin_in_its_sphere_in_HSE06": {"s": -0.001}, "isotropic_a_MHz": {"HSE06": 8.73, "DD-PBE0": 5.95, "r²SCAN": 8.97, "PBEsol": 4.66, "PBEsol on the mesh": 4.35}, "axial_b_MHz": {"HSE06": -0.09, "DD-PBE0": -0.07, "r²SCAN": -0.04, "PBEsol": -0.03, "PBEsol on the mesh": -0.01}, "principal_values_in_HSE06_MHz": [8.86, 8.77, 8.54], "axis_of_b_in_HSE06": "-0.52 0.52 0.68"}, {"nucleus": "²⁹Si", "count": 1, "place_Å": "0.00 0.00 -4.06", "from_the_nearest_atom_with_the_most_spin_Å": 2.5, "neighbours": "4 Si at 2.35 to 2.40 Å and 1 Co at 2.50 Å", "spin_on_each_atom": {"HSE06": -0.026, "DD-PBE0": -0.018, "r²SCAN": -0.023, "PBEsol": -0.012, "PBEsol on the mesh": -0.012}, "spin_in_its_sphere_in_HSE06": {"p": -0.006, "d": -0.001}, "isotropic_a_MHz": {"HSE06": -3.72, "DD-PBE0": -1.65, "r²SCAN": -1.68, "PBEsol": -0.06, "PBEsol on the mesh": -0.46}, "axial_b_MHz": {"HSE06": 1.41, "DD-PBE0": 1.08, "r²SCAN": 1.33, "PBEsol": 0.71, "PBEsol on the mesh": 0.72}, "principal_values_in_HSE06_MHz": [-5.56, -4.72, -0.89], "axis_of_b_in_HSE06": "0.71 0.71 0.00"}], "agreement_between_methods": {"about": "Each is against HSE06. The overlap is 1 − Σ|s − s′|/Σ(|s| + |s′|) over all atoms, and is 1 where their spins are the same. The counts and the mean are over the shells above that have a principal value of 5 MHz or more in HSE06, and the mean is of the changes' sizes, in the principal value whose axis lies nearest to that of HSE06's largest.", "DD-PBE0": {"overlap_of_the_atoms'_spins": 0.84, "shells_with_the_same_sign_of_a": "8 of 8", "same_strongest_shell": true, "mean_change_in_the_largest_principal_value_percent": 23}, "r²SCAN": {"overlap_of_the_atoms'_spins": 0.89, "shells_with_the_same_sign_of_a": "7 of 8", "same_strongest_shell": true, "mean_change_in_the_largest_principal_value_percent": 28}, "PBEsol": {"overlap_of_the_atoms'_spins": 0.66, "shells_with_the_same_sign_of_a": "8 of 8", "same_strongest_shell": true, "mean_change_in_the_largest_principal_value_percent": 34}}, "host_crystal": {"space_group": "Fd-3m", "primitive_cell_Å": ["0.0000 2.7221 -2.7221", "-2.7221 -2.7221 0.0000", "0.0000 2.7221 2.7221"], "supercell_matrix": [[-3, -6, -3], [-3, 0, 3], [-3, 0, -3]], "nearest_image_Å": 16.3}, "run_times": ["a rough start in PBEsol or PBEsol+U, an HSE06 relaxation, and the couplings in HSE06 and then in the three other methods, and in PBEsol on a mesh, in VASP (217 atoms): 7,185 s on 32 vCPUs (Intel Xeon)."]}